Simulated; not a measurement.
{"series": "HCl splitting across La–O in amorphous films", "what_changes": "the film", "about": "These values are gathered from the members' own records, and the series may have further members that aren't given here. A pair of members is compared in the methods that have both. The methods disagree on it if two put it in opposite orders, each by more than any stated margin, and it's otherwise too close to tell if one is within that margin. Signs are counted likewise. A percentage is null where the mean size is within the margin. Agreement between methods doesn't show that they're right.", "quantities": [{"quantity": "the lowest energy of reaction, in eV", "methods_and_checks": ["Plane-wave PAW DFT in VASP 6.6.1, at Γ, in periodic amorphous cells with no surface, which a learned potential quenched or annealed and DFT relaxed. The learned potential PET-MAD searched the bonds, and r²SCAN+rVV10 repeated a few. The other methods are single points at its structures. A molecule H–Y splits across a bond M–X, to give M–Y and X–H. It reacts, with no second one to help it, and energies have no zero-point term. A top is a path's highest saddle, and its barrier counts from the lowest minimum found before it, inside the film. A lowest value is among the few bonds that DFT repeated, and a typical one is a mean over about three near the potential's median. Energies over the free gas include the strain of making room in a cell of fixed volume, which a surface would spare, and which can outweigh the bonds' own energies in a dense film or for a large molecule. At a metal, Y usually ends among several cations, of which M is only one and needn't be the nearest, so a film's different bonds can give much the same products. In a silicate X may have no second Si, so that the reaction there cuts no bridge between two Si. These reactions missed our thin check against measurements: the lowest energies of reaction were about 1.1 eV (530%) too low, the measured ones lay between our lowest and typical ones, and one of three orders was wrong. In small molecules all four functionals put such tops about 0.2 eV (15%) under CCSD(T)'s, so their agreement doesn't bound the error. A typical value is also unsure by about 0.2 eV (11 to 27%), from the choice of bonds. In films with a metal, a harder search moved values by up to 0.4 eV (about half their size), and a large molecule's typical ones by far more."], "members": [{"member": "amorphous LaAlO₃", "r²SCAN+rVV10": -1.58, "r²SCAN": -1.22, "rev-vdW-DF2": -1.36, "PBE0-D3(BJ)": -1.75}, {"member": "amorphous La₂Hf₂O₇", "note": "M and X stay bonded. It isn't known whether the film goes back to what it was once the gas is taken away.", "r²SCAN+rVV10": -2.39, "r²SCAN": -1.99, "rev-vdW-DF2": -2.03, "PBE0-D3(BJ)": -2.44}, {"member": "amorphous La₂O₃", "note": "M and X stay bonded.", "r²SCAN+rVV10": -2.91, "r²SCAN": -2.55, "rev-vdW-DF2": -2.57, "PBE0-D3(BJ)": -3.01}, {"member": "amorphous La₂Si₂O₇", "note": "M and X stay bonded.", "r²SCAN+rVV10": -1.95, "r²SCAN": -1.58, "rev-vdW-DF2": -1.7, "PBE0-D3(BJ)": -1.93}], "agreement": {"margin": 0.1, "all methods": {"on_each_member's_sign": {"agree": 4, "disagree": 0}, "on_each_pair's_order": {"agree": 6, "disagree": 0}}, "r²SCAN against r²SCAN+rVV10": {"on_each_member's_sign": {"agree": 4, "disagree": 0}, "on_each_pair's_order": {"agree": 6, "disagree": 0}, "mean_difference": 0.373, "mean_absolute_difference_as_percent_of_the_mean_size": 16.9, "mean_absolute_difference_in_changes_between_members_as_percent_of_their_mean_size": 2.9}, "rev-vdW-DF2 against r²SCAN+rVV10": {"on_each_member's_sign": {"agree": 4, "disagree": 0}, "on_each_pair's_order": {"agree": 6, "disagree": 0}, "mean_difference": 0.293, "mean_absolute_difference_as_percent_of_the_mean_size": 13.3, "mean_absolute_difference_in_changes_between_members_as_percent_of_their_mean_size": 11.5}, "PBE0-D3(BJ) against r²SCAN+rVV10": {"on_each_member's_sign": {"agree": 4, "disagree": 0}, "on_each_pair's_order": {"agree": 6, "disagree": 0}, "mean_difference": -0.075, "mean_absolute_difference_as_percent_of_the_mean_size": 3.9, "mean_absolute_difference_in_changes_between_members_as_percent_of_their_mean_size": 14.0}}}, {"quantity": "a typical energy of reaction, in eV"}]}